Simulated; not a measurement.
{"material": "amorphous Sb₅₀Se₂₅Te₂₅", "nominal_atomic_percent": {"Sb": 50.0, "Se": 25.0, "Te": 25.0}, "how_its_cells_were_made": "A learned potential (a NEP) cooled 6 melts of about 100 atoms (starting temperature 1200 K) at 0.7 to 2.1 K/ps, under 0.3 GPa, and another, PET-MAD, annealed them. VASP, in r²SCAN+rVV10 without spin, then relaxed each glass's atoms and volume at 0 K. The melts were cooled under a load, which was chosen to bring six trial glasses near their measured densities. So fast a quench leaves more disorder than a real glass has, and the composition may really crystallise or unmix.", "cell": "Number 1 of 6. One cell's values scatter about the glass's.", "atoms_in_the_cell": {"Sb": 50, "Se": 25, "Te": 25}, "structure": {"method": "A learned potential's quench, last relaxed in r²SCAN+rVV10 by our DFT code.", "cubic_cell_side_angstrom": 14.752, "positions_angstrom": {"Sb": [[13.96, 12.98, 0.32], [9.87, 9.93, 3.3], [1.76, 7.09, 8.69], [12.32, 6.02, 7.31], [12.26, 3.07, 10.89], [7.24, 10.98, 10.28], [12.51, 2.47, 3.41], [6.94, 13.27, 3.5], [8.49, 4.04, 11.38], [13.77, 10.57, 10.01], [0.79, 8.26, 13.15], [5.29, 7.44, 12.31], [3.47, 2.23, 5.73], [4.57, 4.56, 9.43], [6.4, 10.43, 0.2], [4.6, 5.83, 5.33], [3.33, 0.6, 2.44], [13.95, 14.7, 8.71], [3.93, 1.56, 12.79], [7.96, 6.08, 6.87], [14.62, 1.84, 0.25], [0.68, 13.09, 6.78], [4.6, 9.85, 10.63], [8.43, 3.64, 0.87], [10.04, 11.83, 13.17], [2.98, 12.72, 3.67], [11.13, 13.34, 5.61], [3.14, 9.77, 6.12], [12.28, 5.02, 13.2], [14.11, 4.44, 9.09], [14.36, 10.92, 12.84], [10.12, 4.18, 6.78], [11.53, 6.43, 2.77], [14.41, 9.76, 2.72], [6.89, 2.48, 3.05], [13.75, 6.72, 11.42], [11.91, 9.6, 13.74], [9.47, 0.02, 9.46], [3.35, 11.53, 8.63], [1.64, 2.86, 11.51], [6.27, 4.84, 14.14], [10.33, 0.15, 1.28], [0.94, 6.57, 4.51], [0.14, 2.27, 7.31], [3.59, 6.35, 1.62], [4.44, 8.03, 7.93], [0.5, 8.67, 6.55], [5.53, 14.73, 8.88], [3.29, 11.56, 12.7], [7.02, 9.69, 6.03]], "Se": [[5.53, 2.5, 10.76], [4.27, 3.31, 0.03], [5.32, 12.58, 13.95], [1.45, 9.17, 10.38], [7.78, 9.74, 12.73], [8.35, 11.89, 5.61], [5.61, 3.66, 6.6], [9.89, 1.83, 12.3], [5.9, 0.42, 1.62], [12.45, 11.06, 1.4], [3.35, 5.88, 11.53], [11.68, 2.64, 0.96], [11.86, 8.37, 4.41], [2.25, 5.17, 6.33], [7.65, 8.66, 3.76], [5.81, 12.15, 7.95], [6.19, 6.6, 1.3], [10.38, 4.51, 9.66], [4.05, 4.31, 3.22], [2.16, 0.28, 0.11], [13.43, 5.14, 5.15], [3.37, 8.06, 3.57], [2.61, 1.9, 8.18], [11.78, 13.85, 13.72], [5.22, 11.37, 3.02]], "Te": [[1.67, 11.33, 1.37], [11.54, 12.5, 10.56], [7.99, 1.31, 14.03], [7.8, 1.2, 7.6], [9.15, 0.96, 3.87], [6.95, 6.19, 9.71], [11.78, 8.63, 10.71], [12.66, 14.32, 3.04], [9.77, 8.09, 1.13], [14.42, 7.51, 1.08], [0.4, 3.21, 2.8], [8.73, 12.23, 1.22], [9.93, 12.13, 8.21], [2.92, 13.63, 10.67], [9.16, 8.55, 7.53], [13.25, 11.47, 6.01], [9.66, 6.19, 12.87], [14.52, 0.84, 12.06], [9.27, 5.16, 4.12], [0.78, 4.27, 13.8], [11.77, 0.9, 7.14], [7.21, 13.75, 11.13], [0.86, 0.2, 4.73], [4.88, 14.48, 5.62], [3.84, 8.9, 14.32]]}}, "density": {"method": "The volume that VASP's r²SCAN+rVV10 gave after the learned potential's quench.", "known_error": "It was about 4% under the measured density in 32 chalcogenide glasses and films.", "g_per_cm3": 5.82}, "thermal_conductivity": {"method": "Calculated by the harmonic theory of Allen and Feldman, in r²SCAN+rVV10 without spin, by our plane-wave PAW DFT code. That relaxed the cell's atoms again at its volume, to 0.003 eV/Å, and found its force constants by perturbation theory, at 300 eV and Γ. They were interpolated to 4×4×4 wavevectors, with the long-ranged forces of the Born charges. A mode's diffusivity sums its couplings to the others by the heat flux, and we gave that sum's delta function a Gaussian's standard deviation of 0.29 meV, which is four spacings of the lower half of the modes. The modes have Bose–Einstein statistics, and the structure is frozen at every temperature. Anharmonicity, the long free paths of sound waves, any electrons' heat and a film's interfaces are left out.", "known_error": "It usually reads low, and it failed its check on changes. For about 35 chalcogenide glasses and films at room temperature, it gave a median of about 0.75 of the measured value, and 0.6 to 1.15 for eight in ten. Most bulk selenides read about 0.7, as did Ge₂Sb₂Te₅, the best-measured film, while one laboratory's films and two Te-rich glasses mostly read high. It followed the changes among bulk Ge–Ga–Se glasses, but among like tellurides it did worse than assuming none. Other temperatures are unchecked, and many such glasses soften or crystallise below 600 K.", "cautions": ["Some of these results are doubtful; see the notes after them."], "at_300_k_w_per_m_k": 0.187, "along_x_y_and_z_at_300_k_w_per_m_k": [0.197, 0.163, 0.201], "by_temperature_w_per_m_k": {"100 K": 0.173, "150 K": 0.181, "200 K": 0.185, "250 K": 0.186, "300 K": 0.187, "400 K": 0.188, "500 K": 0.188, "600 K": 0.189}, "notes_on_the_results": {"cautions": ["In this cell, some interpolated modes away from Γ are imaginary, and are left out."]}}, "dielectric_response": {"method": "Perturbation theory in r²SCAN+rVV10 by our DFT code, on one shifted k-point, with the ions' part from the harmonic modes at Γ. One soft mode can dominate that part in a cell.", "known_error": "These weren't checked against measurements, and defect levels in a quenched cell's gap can inflate them. In 99 chalcogenide cells the electronic constant was a median 6% above that of a method in VASP, and the static one 9%. In this cell, the program warned that the k-points may be too few for this response.", "electronic_dielectric_constant": 22.8, "static_dielectric_constant": 77.9, "mean_born_charges_e": {"Sb": 2.61, "Se": -2.85, "Te": -2.38}}, "notes_on_the_results": {"remarks": ["4 of the 6 melts showed Bragg peaks at first, and ended amorphous only when cooled again, faster."]}, "run_times": ["r²SCAN+rVV10 relaxation, perturbation theory with a field and Allen–Feldman sums in our DFT code (100 atoms): 3,013 s on 16 vCPUs (AMD EPYC)."]}